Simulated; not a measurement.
{"formula": "V6WRh", "space_group": "Cmmm", "property": "optical response and colour of a metal", "method": {"name": "r²SCAN", "program": "dft", "known_error": "In our tests on 21 metals, its reflectance near 633 nm missed the measured one by 4 percentage points in the median, but by 19 to 28 in copper, TiN and AuAl₂, and in an earlier test by 38 in VN."}, "notes": ["The spectrum is that of independent particles, without local fields or spin–orbit coupling. The free electrons' damping isn't calculated, but taken as 0.1 eV. The transitions between bands are smeared by 0.1 eV, and their lifetimes, which would smooth peaks and dips, are left out.", "A reflectance is a flat surface's at normal incidence, and the colour is that of its mirror reflection in daylight. They and ε are means over polarisations. The film is free-standing and has that mean ε, and the sunlight is AM1.5G. The sphere is far smaller than the wavelength, and a value for a range is a mean over photon energy. The dip is the lowest clear local minimum from 390 to 750 nm, and its place is only rough.", "The lowest plasmon is taken as the first energy at which ε₁ rises through zero with an ε₂ under 2, or under 5 if that zero is sharp. The strongest peak of energy loss can lie far higher. Over 8 eV ε₁ often grazes zero, so the plasmon can be many eV wide, and another zero could have counted. Its energy hasn't been tested against measurement."], "values": {"unscreened_plasma_energy_of_free_electrons_eV": 5.17, "least_unscreened_plasma_energy_over_polarisations_eV": 4.97, "polarisation_of_plasmon_and_onset": "none, as they are those of the mean ε", "lowest_plasmon_eV": 10.87, "interband_onset_eV": null, "reflectance_percent": {"450 nm": 56, "550 nm": 59, "633 nm": 62, "650 nm": 63}, "permittivity_at_633_nm": {"ε1": -3.9, "ε2": 28}, "dip_in_reflectance": {"wavelength_nm": 440, "reflectance_percent": 56}, "interband_ε2": {"0.5 eV": 94, "0.75 eV": 71, "1 eV": 59, "1.25 eV": 49, "1.5 eV": 40, "2 eV": 28, "3 eV": 24, "5 eV": 12}, "plasmonic_quality_−ε1/ε2_at_633_nm": 0.14, "colour_CIELAB": {"L*": 82, "a*": 1, "b*": 3, "C*": 3}, "sunlight_absorbed_by_an_opaque_piece_percent": 34, "daylight_through_a_10_nm_film_percent": 16, "width_of_hyperbolic_range_eV": 0.0, "absorption_of_a_small_sphere_in_water_um2_per_um3": {"400 to 700 nm": 10, "700 to 1350 nm": 3.2}, "mean_interband_ε2_from_800_to_2500_nm": 60}, "structure": {"cell": {"a": 6.008, "b": 8.528, "c": 4.226}, "sites": [["V", "4e", 0.25, 0.25, 0], ["V", "4h", 0.2462, 0, 0.5], ["V", "4j", 0, 0.249, 0.5], ["W", "2a", 0, 0, 0], ["Rh", "2b", 0.5, 0, 0]], "relaxed_in": "r²SCAN", "starting_structure": "a calculated one from the Alexandria database"}, "ground_state": {"method": "r²SCAN", "program": "dft", "energy_above_hull_meV_per_atom": 18, "magnetic_order": "none"}, "notes_on_the_results": {"notes": ["The free electrons' plasma energy is 5.17 eV (5.4 along a, 5.0 along b and 5.1 along c). The mean ε₁ first rises through zero at 2.83 eV, but with an ε₂ of 23 that is too damped to count as a plasmon. The lowest zero that is sharp, or has little loss, is the plasmon at 10.87 eV.", "The mean ε₂ of the transitions between bands is already over 1 at 0.3 eV, the lowest energy that is looked at, so no onset is given. A clear window, in which it stays under 1 just above the plasmon, is looked for only where the plasmon lies under 5 eV.", "At 633 nm, depending on the polarisation, it reflects 64% along a, 62% along b and 60% along c, a contrast of 3 points by the unrounded values.", "The absorption of a small sphere of it in water has no strong, clear peak between 0.5 and 5 eV, but rises to 38 μm² per μm³ by 5 eV. The sphere's plasmon needs ε₁ near −3.5 and a small ε₂.", "From 2.63 eV to 3.24 eV, ε₁ is negative for one polarisation and positive for another. But to count as hyperbolic it has to be larger in size than ε₂ in both, and no such range is 0.05 eV wide. Within that stretch it comes nearest at 2.80 eV, where ε is 2.7 + 21i along a, −3.1 + 24i along b and −0.35 + 24i along c."]}, "run_times": {"this_property": ["r²SCAN single point with independent-particle optics (8 atoms, 490 k-points, 245-point k-mesh for the optics, 131 bands, k·p interpolation between the k-points): 2.2 min on 4 vCPUs (AMD EPYC)."]}}